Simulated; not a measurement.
{"formula": "TiGe2O6", "space_group": "C2/c", "property": "point defect", "of": {"defect": "interstitial Ti"}, "method": {"name": "HSE06 supercell at one k-point, with the atoms held where r²SCAN left them after a search in PBEsol, and corrected for its size", "program": "VASP 6.6.1, with our DFT code for the band gap and the permittivities, and pydefect 0.10.1 for the correction", "known_error": "This sort of defect wasn't checked systematically, but donors' levels deeper than 0.1 eV were 0.3 eV from measured ones on average, and anion vacancies' 0.5 eV."}, "notes": ["Charges from +4 to +2 were calculated, in a supercell of 72 atoms whose images lie 10.0 Å apart. There, at one mean-value k-point, away from Γ, VASP relaxed eight defect structures with PBEsol, and then, with r²SCAN, the best at each charge that the defect held. A relaxation stops, often at its first step in the second functional, once it is predicted to gain under 4 meV more in the first or 8 meV in the second, and that gain is counted. One that runs out of steps may have up to 50 meV left. The size correction (after Kumagai and Oba) uses a static permittivity of 9.3 to 13.0 by axis.", "Each charge's spin was chosen at a k-point that splits degenerate levels, and in PBEsol unless another came close there, so a higher one may be the true one. Only its likeliest places were calculated, so a lower one may have been missed. Only the nearest neighbours are listed, so longer bonds may be left out.", "In such a compound of Ti, HSE06's gap may be too wide as well as too narrow, and the levels' depths err with it.", "The remaining notes are on the crystal's structure and ground state.", "In a wide-gap oxide of Ti, V, Nb, Ta, Mo or W, the gap in r²SCAN is typically 0 to 15% below the measured edge of absorption, by our tests."], "caution": "Some of these results are doubtful; see the notes after them.", "structure": {"cell": {"a": 9.968, "b": 8.89, "c": 5.554, "beta": 109.84}, "sites": [["Ti", "4e", 0, 0.1019, 0.25], ["Ge", "8f", 0.2049, 0.4139, 0.2571], ["O", "8f", 0.1075, 0.0681, 0.6252], ["O", "8f", 0.1346, 0.4768, 0.9442], ["O", "8f", 0.1418, 0.23, 0.2448]], "relaxed_in": "r²SCAN", "starting_structure": "a calculated one from the Alexandria database"}, "values": {"host_band_gap_eV": 5.13, "stable_charges": null, "transition_levels": [{"charges": "+4/+3", "above_valence_band_eV": 1.78, "below_conduction_band_eV": 3.34}, {"charges": "+3/+2", "above_valence_band_eV": 3.88, "below_conduction_band_eV": 1.25}, {"charges": "+2/+1", "above_valence_band_eV": null, "below_conduction_band_eV": null}, {"charges": "+1/0", "above_valence_band_eV": null, "below_conduction_band_eV": null}]}, "ground_state": {"method": "r²SCAN", "program": "our DFT code", "energy_above_hull_meV_per_atom": 51, "magnetic_order": "none"}, "notes_on_the_results": {"notes": ["VASP then ran HSE06 on three of the defect's structures and on the perfect cell, with the atoms held. Those are the states that were stable in r²SCAN or might become so, with any other spin that lay lowest in PBEsol but that neither of the two could hold, and the hybrid hasn't tested any other charge. The valence-band top is the perfect cell's highest level, moved by r²SCAN's step from its k-point to the true top, and the gap of 5.1 eV is HSE06's by our DFT code.", "As the Fermi level rises through the gap, the defect's charge seems to go from +4 to +3, then +2, then +1, then 0. (+4/+3) lies 1.78 eV above the valence-band top and 3.34 eV below the conduction-band bottom. (+3/+2) lies 3.88 eV above the valence-band top and 1.25 eV below the conduction-band bottom. (+2/+1) isn't settled: at a charge of +1, its electron might trap itself in so polar a crystal, and no distortion that would trap it was calculated. (+1/0) isn't settled: at a charge of +1, its electron might trap itself in so polar a crystal, and no distortion that would trap it was calculated. It isn't known whether the defect can turn negative.", "Counting from the valence-band top, the study from r²SCAN's energies, in the same gap, has (+4/+3) at 2.10 eV; (+3/+2) at 3.73 eV; (+2/+1) not settled; (+1/0) not settled. Not all of that study's levels are settled.", "At a charge of +4, it has 6 O at 1.94 to 2.15 Å. At a charge of +3, with one unpaired electron and 89% of the atoms' spin on one Ti, it has 6 O at 2.01 to 2.19 Å. At a charge of +2, it has 6 O at 1.96 to 2.29 Å.", "At a charge of +3, HSE06 leaves a force of 0.7 eV/Å, net of any in the perfect cell, on an atom, so that state might gain up to some tenths of an eV by relaxing.", "At a charge of +3 and +2 at least one starting structure didn't settle, or rearranged the whole cell, and is left out. Where Ti has a partly filled d or f shell, its levels are less sure, since its structures and spins come from semilocal functionals, and a hybrid too can misplace such a shell."]}, "run_times": {"this_property": ["Our DFT code, r²SCAN single point (18 atoms, 36 k-points): 8 s on 4 vCPUs (AMD EPYC).", "Our DFT code, HSE06 single point with band energies (18 atoms, 30 k-points, bands at 3 k-points): 69 s on 16 vCPUs (AMD EPYC).", "Our DFT code, r²SCAN single point with band energies (18 atoms, 90 k-points, bands at 4 k-points): 14 s on 4 vCPUs (AMD EPYC).", "Our DFT code, r²SCAN DFPT Γ-point phonons, permittivity and Born charges with their ground state (18 atoms, 36 k-points, further k-points of its own for the field's response): 34 s on 16 vCPUs (AMD EPYC).", "pydefect, finite-size charge corrections, 14 runs: 2 to 4 s each on 4 vCPUs (AMD EPYC), summing to 35 s.", "Its runs, timed or not, include those on the perfect crystal, and the semilocal search for the defect's structures."]}}